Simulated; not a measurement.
{"formula": "C8H14S4", "space_group": "P-1", "property": "electric field gradients and quadrupole couplings", "method": {"name": "r²SCAN+rVV10", "program": "dft", "known_error": "In our tests on 74 crystals, 83 quadrupole couplings of various elements lay typically 10% from the measured ones, and within 25% four times in five, though small ones can be far off."}, "notes": ["The gradients are for atoms at rest. Vzz is the tensor's principal value of largest size. A coupling is the size of eQVzz/h, for the isotope's tabulated quadrupole moment Q (Stone, IAEA, INDC(NDS)-0833, 2021). A site's number counts its element's sites in the structure's order.", "Our tests had no ²H. Where water or a CH₃, NH₃ or NH₄ group turns, a measured coupling is an average, and can be far smaller.", "The remaining notes are on the crystal's structure and ground state.", "In a crystal of molecules, the gap in r²SCAN+rVV10 was typically 35 to 45% narrower than by G₀W₀ in our tests."], "caution": "Some of these results are doubtful; see the notes after them.", "structure": {"cell": {"a": 6.314, "b": 7.192, "c": 12.252, "alpha": 101.05, "beta": 97.53, "gamma": 104.74}, "sites": [["C", "2i", 0.0679, 0.4929, 0.322], ["C", "2i", 0.0528, 0.8829, 0.709], ["C", "2i", 0.0593, 0.703, 0.7617], ["C", "2i", 0.185, 0.1182, 0.3353], ["C", "2i", 0.1804, 0.7728, 0.9944], ["C", "2i", 0.3276, 0.6579, 0.943], ["C", "2i", 0.3585, 0.1372, 0.6266], ["C", "2i", 0.4313, 0.2014, 0.754], ["H", "2i", 0.0426, 0.6157, 0.2868], ["H", "2i", -0.0074, 0.4974, 0.5981], ["H", "2i", 0.1271, 0.7226, 0.0678], ["H", "2i", 0.1797, -0.0067, 0.3742], ["H", "2i", 0.2465, 0.5083, 0.3396], ["H", "2i", 0.2749, 0.2538, 0.3987], ["H", "2i", 0.2626, 0.9317, 0.0184], ["H", "2i", 0.2772, 0.106, 0.2662], ["H", "2i", 0.2483, 0.2186, 0.5957], ["H", "2i", 0.2576, 0.4993, 0.9348], ["H", "2i", 0.4401, 0.8637, 0.2165], ["H", "2i", 0.4968, 0.7075, 0.9931], ["H", "2i", 0.4904, 0.3625, 0.783], ["H", "2i", 0.5003, 0.1547, 0.5829], ["S", "2i", 0.0702, 0.2817, 0.111], ["S", "2i", 0.1868, 0.1194, 0.8137], ["S", "2i", 0.2127, 0.8754, 0.5926], ["S", "2i", 0.3525, 0.7111, 0.8061]], "relaxed_in": "r²SCAN+rVV10", "starting_structure": "a measured one from the Crystallography Open Database"}, "values": {"sites": {"C1": {"Vzz_1e21_V_per_m2": 1.13, "asymmetry": 0.37}, "C2": {"Vzz_1e21_V_per_m2": 2.24, "asymmetry": 0.89}, "C3": {"Vzz_1e21_V_per_m2": 2.02, "asymmetry": 0.87}, "C4": {"Vzz_1e21_V_per_m2": 1.26, "asymmetry": 0.2}, "C5": {"Vzz_1e21_V_per_m2": 2.63, "asymmetry": 0.47}, "C6": {"Vzz_1e21_V_per_m2": 2.25, "asymmetry": 0.45}, "C7": {"Vzz_1e21_V_per_m2": 2.44, "asymmetry": 0.39}, "C8": {"Vzz_1e21_V_per_m2": 2.4, "asymmetry": 0.53}, "H1": {"Vzz_1e21_V_per_m2": 2.72, "asymmetry": 0.04, "isotope": "2H", "quadrupole_coupling_size_MHz": 0.188, "highest_NQR_line_MHz": 0.143}, "H2": {"Vzz_1e21_V_per_m2": 2.78, "asymmetry": 0.04, "isotope": "2H", "quadrupole_coupling_size_MHz": 0.192, "highest_NQR_line_MHz": 0.146}, "H3": {"Vzz_1e21_V_per_m2": 2.71, "asymmetry": 0.04, "isotope": "2H", "quadrupole_coupling_size_MHz": 0.187, "highest_NQR_line_MHz": 0.142}, "H4": {"Vzz_1e21_V_per_m2": 2.79, "asymmetry": 0.04, "isotope": "2H", "quadrupole_coupling_size_MHz": 0.193, "highest_NQR_line_MHz": 0.147}, "H5": {"Vzz_1e21_V_per_m2": 2.78, "asymmetry": 0.03, "isotope": "2H", "quadrupole_coupling_size_MHz": 0.192, "highest_NQR_line_MHz": 0.146}, "H6": {"Vzz_1e21_V_per_m2": 2.82, "asymmetry": 0.03, "isotope": "2H", "quadrupole_coupling_size_MHz": 0.195, "highest_NQR_line_MHz": 0.148}, "H7": {"Vzz_1e21_V_per_m2": 2.71, "asymmetry": 0.02, "isotope": "2H", "quadrupole_coupling_size_MHz": 0.187, "highest_NQR_line_MHz": 0.141}, "H8": {"Vzz_1e21_V_per_m2": 2.73, "asymmetry": 0.02, "isotope": "2H", "quadrupole_coupling_size_MHz": 0.188, "highest_NQR_line_MHz": 0.142}, "H9": {"Vzz_1e21_V_per_m2": 2.7, "asymmetry": 0.01, "isotope": "2H", "quadrupole_coupling_size_MHz": 0.187, "highest_NQR_line_MHz": 0.141}, "H10": {"Vzz_1e21_V_per_m2": 2.72, "asymmetry": 0.03, "isotope": "2H", "quadrupole_coupling_size_MHz": 0.188, "highest_NQR_line_MHz": 0.142}, "H11": {"Vzz_1e21_V_per_m2": 2.75, "asymmetry": 0.03, "isotope": "2H", "quadrupole_coupling_size_MHz": 0.19, "highest_NQR_line_MHz": 0.144}, "H12": {"Vzz_1e21_V_per_m2": 2.7, "asymmetry": 0.02, "isotope": "2H", "quadrupole_coupling_size_MHz": 0.187, "highest_NQR_line_MHz": 0.141}, "H13": {"Vzz_1e21_V_per_m2": 2.68, "asymmetry": 0.04, "isotope": "2H", "quadrupole_coupling_size_MHz": 0.185, "highest_NQR_line_MHz": 0.141}, "H14": {"Vzz_1e21_V_per_m2": 2.73, "asymmetry": 0.03, "isotope": "2H", "quadrupole_coupling_size_MHz": 0.189, "highest_NQR_line_MHz": 0.143}, "S1": {"Vzz_1e21_V_per_m2": -26.8, "asymmetry": 0.64, "Vzz_axis": "at 88° to its shortest bond (to C)", "isotope": "33S", "quadrupole_coupling_size_MHz": 44.9, "highest_NQR_line_MHz": 23.9}, "S2": {"Vzz_1e21_V_per_m2": -27.4, "asymmetry": 0.62, "Vzz_axis": "at 89° to its shortest bond (to C)", "isotope": "33S", "quadrupole_coupling_size_MHz": 46.0, "highest_NQR_line_MHz": 24.4}, "S3": {"Vzz_1e21_V_per_m2": -26.9, "asymmetry": 0.61, "Vzz_axis": "at 88° to its shortest bond (to C)", "isotope": "33S", "quadrupole_coupling_size_MHz": 45.1, "highest_NQR_line_MHz": 23.9}, "S4": {"Vzz_1e21_V_per_m2": -27.1, "asymmetry": 0.63, "Vzz_axis": "at 89° to its shortest bond (to C)", "isotope": "33S", "quadrupole_coupling_size_MHz": 45.5, "highest_NQR_line_MHz": 24.2}}}, "ground_state": {"method": "r²SCAN+rVV10", "program": "dft", "energy_above_hull_meV_per_atom": 91, "magnetic_order": "none"}, "notes_on_the_results": {"notes": ["By Löwdin's projections, S2's p orbital along the axis of Vzz holds 1.90 electrons, and the two across it 1.14 each on average; S3's p orbital along the axis of Vzz holds 1.89 electrons, and the two across it 1.15 each on average; S4's p orbital along the axis of Vzz holds 1.90 electrons, and the two across it 1.14 each on average. These counts move charge from anions to cations, so they compare only between sites with like neighbours, and to about 0.03 electron. In our tests such counts followed large changes of a gradient, but not always those of about 10%.", "Where the asymmetry is near 1, Vzz's sign and axis say little.", "The remaining notes are on the crystal's structure and ground state.", "Its volume ends 6% smaller than in the measured structure from which it began. The calculation leaves out thermal and zero-point expansion."]}, "run_times": {"this_property": ["r²SCAN+rVV10 single point with electric field gradients (52 atoms, 90 k-points): 30 s on 16 vCPUs (Intel Xeon).", "r²SCAN+rVV10 single point (52 atoms, 90 k-points): 38 s on 16 vCPUs (Intel Xeon).", "Together these used 18 vCPU-minutes."]}}